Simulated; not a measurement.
{"material": "amorphous In₁₃Se₈₇", "nominal_atomic_percent": {"In": 13.0, "Se": 87.0}, "how_its_cells_were_made": "A learned potential (a NEP) cooled 6 melts of about 100 atoms (starting temperature 1200 K) at 0.7 K/ps, under 0.3 GPa, and another, PET-MAD, annealed them. VASP, in r²SCAN+rVV10 without spin, then relaxed each glass's atoms and volume at 0 K. The melts were cooled under a load, which was chosen to bring six trial glasses near their measured densities. So fast a quench leaves more disorder than a real glass has, and the composition may really crystallise or unmix.", "cell": "Number 2 of 6. One cell's values scatter about the glass's.", "atoms_in_the_cell": {"In": 12, "Se": 85}, "structure": {"method": "A learned potential's quench, last relaxed in r²SCAN+rVV10 by our DFT code.", "cubic_cell_side_angstrom": 14.247, "positions_angstrom": {"In": [[13.6, 10.45, 10.07], [3.99, 7.92, 2.83], [7.04, 8.5, 0.69], [0.29, 12.41, 13.19], [13.79, 9.98, 6.3], [6.58, 9.93, 11.37], [12.58, 13.34, 7.87], [2.89, 7.41, 6.61], [3.13, 10.11, 14.24], [12.76, 0.65, 11.17], [0.52, 6.97, 4.25], [9.23, 7.31, 11.98]], "Se": [[14.24, 2.77, 4.46], [11.9, 10.77, 8.1], [10.96, 7.57, 10.07], [0.21, 1.89, 6.72], [8.3, 5.37, 13.45], [13.03, 4.58, 1.69], [4.2, 0.47, 7.55], [12.93, 6.68, 10.93], [7.85, 3.35, 10.2], [10.35, 8.53, 5.73], [5.58, 13.68, 10.38], [10.92, 2.62, 8.6], [4.45, 8.58, 12.4], [8.34, 11.1, 9.65], [12.09, 9.24, 4.36], [1.14, 9.56, 3.87], [6.32, 8.29, 5.69], [2.93, 5.89, 4.28], [12.48, 5.72, 13.8], [8.22, 8.88, 8.49], [12.72, 3.28, 11.54], [8.96, 1.74, 1.37], [8.16, 12.33, 1.94], [5.52, 2.67, 0.18], [0.33, 1.2, 1.04], [3.26, 9.53, 4.95], [9.41, 2.84, 6.86], [4.67, 0.52, 0.78], [0.27, 0.07, 9.28], [10.62, 0.37, 9.35], [12.55, 6.33, 3.16], [1.82, 7.97, 1.06], [1.81, 3.38, 7.55], [8.66, 2.04, 11.95], [0.89, 0.74, 13.07], [6.25, 1.5, 6.9], [10.09, 11.14, 2.61], [8.33, 7.36, 2.62], [9.14, 10.51, 5.99], [0.17, 12.03, 1.51], [12.74, 9.43, 0.7], [0.15, 8.46, 11.51], [2.5, 12.0, 1.74], [12.19, 1.43, 1.2], [6.68, 12.78, 12.36], [5.5, 6.86, 13.62], [0.74, 3.69, 11.09], [7.89, 3.47, 2.51], [6.08, 5.22, 7.17], [5.62, 3.41, 5.72], [4.09, 12.77, 6.27], [0.25, 7.37, 6.87], [4.16, 2.82, 10.21], [1.34, 10.87, 8.33], [12.6, 13.06, 4.21], [0.64, 4.81, 9.02], [5.58, 11.32, 7.47], [10.63, 2.65, 4.79], [2.59, 0.31, 3.68], [4.42, 11.05, 9.5], [2.14, 4.39, 0.85], [2.15, 11.13, 12.03], [4.88, 0.36, 3.11], [6.44, 6.71, 3.77], [11.17, 7.5, 0.18], [8.34, 0.1, 3.08], [9.74, 4.47, 3.64], [12.42, 12.08, 11.73], [11.3, 11.2, 0.51], [2.23, 2.67, 3.83], [0.18, 12.64, 5.6], [2.87, 9.21, 9.0], [11.34, 0.24, 13.7], [11.09, 13.94, 5.78], [4.41, 4.13, 1.59], [4.12, 5.83, 8.3], [5.27, 10.05, 1.78], [8.54, 9.62, 13.19], [8.84, 12.81, 11.55], [3.92, 0.78, 11.39], [7.17, 10.2, 4.66], [7.16, 7.55, 10.1], [2.01, 6.2, 13.66], [5.85, 4.13, 11.17], [9.89, 3.66, 13.24]]}}, "density": {"method": "The volume that VASP's r²SCAN+rVV10 gave after the learned potential's quench.", "known_error": "It was about 4% under the measured density in 32 chalcogenide glasses and films.", "g_per_cm3": 4.65}, "thermal_conductivity": {"method": "Calculated by the harmonic theory of Allen and Feldman, in r²SCAN+rVV10 without spin, by our plane-wave PAW DFT code. That relaxed the cell's atoms again at its volume, to 0.003 eV/Å, and found its force constants by perturbation theory, at 300 eV and Γ. They were interpolated to 4×4×4 wavevectors. The long-ranged forces of the Born charges are left out in this cell, where the filled and empty levels at that k-point, which may be a defect's, lie within 0.5 eV, and the levels there are smeared by 0.05 eV. A mode's diffusivity sums its couplings to the others by the heat flux, and we gave that sum's delta function a Gaussian's standard deviation of 0.36 meV, which is four spacings of the lower half of the modes. The modes have Bose–Einstein statistics, and the structure is frozen at every temperature. Anharmonicity, the long free paths of sound waves, any electrons' heat and a film's interfaces are left out.", "known_error": "It usually reads low, and it failed its check on changes. For about 35 chalcogenide glasses and films at room temperature, it gave a median of about 0.75 of the measured value, and 0.6 to 1.15 for eight in ten. Most bulk selenides read about 0.7, as did Ge₂Sb₂Te₅, the best-measured film, while one laboratory's films and two Te-rich glasses mostly read high. It followed the changes among bulk Ge–Ga–Se glasses, but among like tellurides it did worse than assuming none. Other temperatures are unchecked, and many such glasses soften or crystallise below 600 K.", "at_300_k_w_per_m_k": 0.142, "along_x_y_and_z_at_300_k_w_per_m_k": [0.132, 0.147, 0.147], "by_temperature_w_per_m_k": {"100 K": 0.132, "150 K": 0.138, "200 K": 0.14, "250 K": 0.141, "300 K": 0.142, "400 K": 0.143, "500 K": 0.143, "600 K": 0.143}}, "run_times": ["r²SCAN+rVV10 relaxation, perturbation theory and Allen–Feldman sums in our DFT code (97 atoms): 838 s on 16 vCPUs (AMD EPYC)."]}